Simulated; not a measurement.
{"formula": "FeSbO4", "space_group": "Cmmm", "property": "surface energy and band edges", "of": {"face": "(1 3 1)", "termination": "O, with O at 0.39 Å and FeSb at 0.53 Å beneath it as cut"}, "method": {"name": "r²SCAN+U (U = 2.5 eV on Fe) on a slab, with HSE06 for the band edges that are marked so", "program": "dft", "known_error": "Magnets with a gap are untested, and on ten faces of other crystals ionisation energies were on average 0.8 eV too low in r²SCAN and 0.4 eV off in HSE06, and up to 1.7 and 1.1 too low. No slab in those tests had a U."}, "notes": ["The slab was started in the crystal's magnetic order, and no other was tried at the face.", "The band edges are the crystal's own, and leave out the face's states in the gap.", "The moments are sizes, for each element's outermost atoms, however deep those lie. Each is within a sphere whose radius is about 0.4 of its atom's shortest bond, so a change in that bond at the face changes the value by that alone.", "The cut breaks 10.4 Fe–O (2.00 to 2.06 Å) and 5.2 Sb–O (2.01 Å) bonds per nm², for the two new faces together.", "With a U, the d or f electrons at a face may have several states, and no other was sought.", "The slab is bare and stoichiometric. A learned potential (PET-OMat) chose its cut and starting positions, from which r²SCAN+U relaxed it, with its middle held. A reconstruction may have been missed.", "The values leave out spin–orbit coupling.", "The remaining notes are on the crystal's structure and ground state.", "In our tests on oxides, the gap in r²SCAN with a U missed measured ones by 0.5 eV on average, and was about as often too wide as too narrow.", "r²SCAN+U can choose the wrong magnetic order, or give one to a crystal that really has none."], "values": {"surface_energy_J_per_m2": 1.4, "ionisation_energy_eV": 7.1, "electron_affinity_eV": 4.77, "ionisation_energy_hse06_eV": 7.77, "electron_affinity_hse06_eV": 4.54, "gap_at_face_eV": 2.16, "filled_surface_states_above_valence_top_eV": 0.17, "tensile_surface_stress_averaged_over_directions_N_per_m": 0.9, "outer_atoms_move_out_from_slab_middle_A": {"O": 0.09}, "moment_within_spheres_of_topmost_atoms_μB": {"Fe": 3.74}, "their_moment_within_spheres_in_the_crystal_μB": {"Fe": 4.03}}, "structure": {"cell": {"a": 6.452, "b": 6.693, "c": 3.091}, "sites": [["Fe", "2a", 0, 0, 0], ["Sb", "2c", 0.5, 0, 0.5], ["O", "4h", 0.1968, 0, 0.5], ["O", "4i", 0, 0.3075, 0]], "relaxed_in": "r²SCAN+U (U = 2.5 eV on Fe)", "starting_structure": "a calculated one from the Materials Project", "slab": {"atoms": 60, "thickness_A": 17.4, "surface_cell": {"a": 5.58, "b": 7.15, "gamma": 106.4}}}, "ground_state": {"method": "r²SCAN+U", "program": "dft", "energy_above_hull_meV_per_atom": 0, "magnetic_order": "antiferromagnetic"}, "run_times": {"this_property": ["The learned potential PET-OMat, first guess at the structure, which DFT may not use (12 atoms): 9 s on 4 vCPUs (Intel Xeon).", "The learned potential PET-OMat, screening and relaxations of candidate slabs, 3 runs (at most 96 atoms): from 77 s (1 face) to 4.9 min (13 faces) on 16 vCPUs (AMD EPYC), summing to 7.9 min.", "r²SCAN+U relaxation in a fixed cell (48 atoms, 9 k-points, spin-polarised, cell with vacuum, 6 steps): 86 s on 4 vCPUs (Intel Xeon 6975P-C).", "r²SCAN+U single point (48 atoms, 16 k-points, spin-polarised, cell with vacuum): 3 s on one H100 GPU.", "r²SCAN+U single point (12 atoms, 128 k-points, spin-polarised): 10 s on 4 vCPUs (Intel Xeon 6975P-C).", "r²SCAN+U relaxation in a fixed cell, 5 runs (spin-polarised, cell with vacuum): from 26 s (24 atoms, 12 k-points, 5 steps) to 90 s (60 atoms, 9 k-points, 7 steps) on 16 vCPUs (AMD EPYC), summing to 4.0 min.", "r²SCAN+U single point, 7 runs (spin-polarised, cell with vacuum): from 15 s (36 atoms, 6 k-points) to 56 s (72 atoms, 16 k-points) on 16 vCPUs (AMD EPYC), summing to 3.9 min.", "r²SCAN+U single point, 3 runs (spin-polarised): from 17 s (12 atoms, 84 k-points) to 36 s (24 atoms, 9 k-points, cell with vacuum) on 4 vCPUs (AMD EPYC), summing to 71 s.", "r²SCAN+U single point with band energies, 3 runs (spin-polarised, cell with vacuum): from 77 s (72 atoms, 16 k-points, bands at 13 k-points) to 2.4 min (60 atoms, 12 k-points, bands at 29 k-points) on 16 vCPUs (AMD EPYC), summing to 5.1 min.", "r²SCAN+U single point with band energies (12 atoms, 50 k-points, bands at 1 k-point, spin-polarised): 8 s on 4 vCPUs (AMD EPYC).", "HSE06 single point with band energies (12 atoms, 50 k-points, bands at 3 k-points, spin-polarised): 14 s on 16 vCPUs (AMD EPYC).", "HSE06 single point, 3 runs (spin-polarised, cell with vacuum): from 56 s (24 atoms, 9 k-points) to 1.9 min (36 atoms, 6 k-points) on 16 vCPUs (AMD EPYC), summing to 4.3 min.", "Together these used 7.0 vCPU-hours and 3 s of an H100.", "These runs were for 3 cuts of its faces together."]}}